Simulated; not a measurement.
{"formula": "VO(SeO4)", "space_group": "C2/c", "property": "refractive index and optical absorption", "method": {"name": "r²SCAN by independent particles, moved to HSE06's gap, without excitons, local fields, phonons or spin–orbit coupling", "program": "dft", "known_error": "We have no test on magnets, and in our tests on 54 other crystals with direct gaps over 1.2 eV, it missed the refractive index measured below the gap by 3% on average."}, "notes": ["HSE06 can hold up moments and open a false gap in a compound that is really a metal, as many with one d electron or a mixed valence are.", "The onsets share the error of HSE06's gap. In our tests on seven magnetic oxides of Ti or V, HSE06's gap was 0.9 to 2.2 eV wider than the measured one.", "The remaining notes are on the crystal's structure and ground state.", "r²SCAN can choose the wrong magnetic order, or give one to a crystal that really has none."], "caution": "Some of these results are doubtful; see the notes after them.", "values": {"refractive_index_at_long_wavelengths": 2.07, "electronic_permittivity": 4.28, "refractive_index_at_589_nm": 2.15, "refractive_index_at_589_nm_by_polarisation": {"along b": 1.94, "perpendicular to the bc plane": 1.95, "along c": 2.5}, "birefringence_at_long_wavelengths": 0.475, "birefringence_at_589_nm": 0.567, "abbe_number": null, "onset_of_direct_absorption_at_1_per_μm_eV": 2.81, "onset_above_band_gap_eV": 0.24, "onset_of_direct_absorption_at_10_per_μm_eV": 4.34, "direct_absorption_at_589_nm_per_μm": 0, "efficiency_of_an_ideal_solar_cell_0.5_μm_thick_by_direct_absorption_percent": 5.2}, "structure": {"cell": {"a": 7.436, "b": 7.559, "c": 7.055, "beta": 118.76}, "sites": [["V", "4a", 0, 0, 0], ["Se", "4e", 0, 0.3802, 0.25], ["O", "4e", 0, 0.9546, 0.25], ["O", "8f", 0.0149, 0.2602, 0.4523], ["O", "8f", 0.1955, 0.4832, 0.8413]], "relaxed_in": "r²SCAN", "starting_structure": "a calculated one from the Alexandria database"}, "ground_state": {"method": "r²SCAN", "program": "dft", "energy_above_hull_meV_per_atom": 124, "magnetic_order": "antiferromagnetic"}, "notes_on_the_results": {"notes": ["Every transition is moved up by 2.02 eV, which makes the least direct gap 2.57 eV, as in HSE06. That is also its band gap.", "The transition across r²SCAN's least direct gap is forbidden or nearly so: its Kane energy 2|p|²/m is under 0.01 eV. The first transition at that point whose mean Kane energy is 1 eV or more lies 1.88 eV higher.", "Some polarisation reaches 1 per μm at 2.69 eV, but from 3.26 to 3.44 eV none does, and only at 3.62 eV do they all. The first polarisation lies at 11° from c and the last along b, 90° apart. In between, the strongest absorption falls back to 0.73 per μm, at 3.40 eV.", "Up to 10 eV, the mean ε₂, smoothed by 0.1 eV, has peaks of 6.5 at 4.6 eV, 5.8 at 5.6 eV and 4.0 at 7.6 eV.", "The mean index rises by 0.0735 from 656 to 486 nm, for an Abbe number of 15.6, which doesn't count, since the crystal absorbs at or near those wavelengths.", "Sunlight (AM1.5G) offers 5.4 mA/cm² above the band gap of 2.57 eV, of which a film 500 nm thick on a mirror, with no reflection at its front, absorbs 2.5. With only the radiative loss of a perfect absorber with that gap, a film's efficiency would be 5.2%. That is as uncertain as the absorption near the edge.", "The shift exceeds the gap that it corrects, so the strength of the absorption near the edge is uncertain. Where that absorption is strong, the index is uncertain too, even at long wavelengths. In a magnet one shift for all transitions is crude, and those within an ion's own shell, which colour many such crystals, are missing.", "A weaker band lies below the main absorption, and the onset at 1 per μm may be either's.", "The remaining notes are on the crystal's structure and ground state.", "Another structure of this formula, one built by analogy with a form of VSO₅, in space group Pnma, lies 27 meV per atom below the crystal.", "Without a U, the gap in r²SCAN of a compound with moments on an open d shell can be several times too narrow."]}, "run_times": {"this_property": ["HSE06 single point with band energies (28 atoms, 3×3×3 k-mesh, bands at 8 k-points, spin-polarised): 70 s on 16 vCPUs (AMD EPYC).", "r²SCAN single point with independent-particle optics (28 atoms, 120 k-points, 60-point k-mesh for the optics, 216 bands, k·p interpolation between the k-points, spin-polarised): 1.7 min on 16 vCPUs (AMD EPYC).", "r²SCAN single point with independent-particle optics (28 atoms, 120 k-points, 1 k-point for the optics, 56 empty bands, spin-polarised): 48 s on 16 vCPUs (AMD EPYC).", "Together these used 59 vCPU-minutes."]}}